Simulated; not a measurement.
{"defect": "interstitial O", "place": "4.0 Å into the amorphous Hf₀.₅Zr₀.₅O₂ from interface 1, amorphous Hf₀.₅Zr₀.₅O₂ under amorphous SiO₂", "stack": "amorphous Hf₀.₅Zr₀.₅O₂ on amorphous SiO₂", "series": ["interstitial O beside site 222 in a stack of amorphous HfO₂ on amorphous SiO₂, and in stacks of the same bonding, by the share of Zr among Hf and Zr"], "model": "The clean cell has 225 atoms and is 11.0 × 11.0 Å in the plane. It repeats 12 Å of amorphous Hf₀.₅Zr₀.₅O₂ and 12 Å of amorphous SiO₂, with no vacuum. The periodic stack has 12 Å of amorphous Hf₀.₅Zr₀.₅O₂ and 12 Å of amorphous SiO₂, with two abrupt interfaces and no hydrogen. Both glasses were melted and quenched together, with walls to keep their cations from mixing, on the learned potential NEP89, and then annealed on the learned potential PET-MAD, while a restraint kept the layers from polarising along the normal. This one was chosen from 12 that r²SCAN relaxed, by their energies, gaps, built-in fields and odd coordinations. It was made with Hf, of which Zr then replaced half. r²SCAN aged it by keeping whichever of 483 local disturbances lowered it, and relaxed its atoms and its period at a fixed area. It is one model of many possible local structures.", "method": "Plane-wave PAW DFT in our DFT code, with waves that fade out about a cutoff of 510 eV and end at 561, the one k-point (¼, ¼, ¼) and 0.01 eV of Gaussian smearing. The meta-GGA r²SCAN and the screened hybrid HSE06 each relaxed all the atoms, at a fixed lattice. The learned potential PET-MAD, which knows no charge, relaxed 74 starts near this site and proposed 29 forms. Rough neutral single points, and then the relaxed states' orbitals, suggested which charges could be stable with the Fermi level between about -0.8 and 6.7 eV on HSE06's scale below. No charge past ±4 was tried, nor past ±2 in a cell that differs from the clean one only by an O atom or an added H. r²SCAN relaxed the likeliest forms, and some that were built by rule, with the charge +1, 0, −1 or −2. In each charge that it held, it also relaxed any new form among the lowest two that another learned potential found from those forms and 32 or more distortions. That search had two rounds, whose starts and forms are counted together, repeats included. The second had more and other distortions, and handed up to twice as many forms to r²SCAN. HSE06 relaxed the lowest of them and further starts, with the charge +2, +1, 0, −1 or −2. Each charge's lowest state was then solved again, in every functional, with a free spin and a search for lower electronic states. A charge counts only if it stays at the defect. Its periodic images are removed by this study's own solution of Komsa and Pasquarello's model, with a Gaussian charge and a fitted dipole between layers of calculated permittivity, lined up at the far atoms. As a check, HSE06 relaxed each state again in a cell of twice the area, without that search. A layer's band edges are calculated apart, in the same functional on a k-mesh, and lined up by the potential at its inner atoms. They are the bulk material's, and lack a thin layer's confinement, though a monolayer's are those of the lone sheet. A crystal's have r²SCAN's shift from spin–orbit coupling, which nothing else has, and a glass's lie in the tails of its bands. No energy has vibrations or temperature.", "known_errors": "Against 10 measured levels of dangling bonds at Si and SiC under SiO₂, HSE06 was 0.58 eV off on average (28% of the gap). That failed our check, as it did no better between like cases than predicting no change. On Si its +1/0 levels were on average 0.31 eV too low (28%), and its 0/−1 levels 0.13 eV too high (12%). On SiC those of a C adatom over a second-layer C, which may not be the measured centre, were 2.01 eV too high (62%). Against 46 measured levels of main-group defects in bulk crystals, placed in the middle of such stacks' channels, HSE06 gave a value for 43, and was 0.13 eV off on average (7% of the gap). That missed our marks, but beat predicting no change between like cases. Against 24 measured levels of transition metals placed likewise, HSE06 was 0.18 eV off on average (13% of the gap). That passed our check. Against 9 measured levels in insulators, which are less surely assigned, HSE06 gave a value for 7, and was 0.54 eV off on average (8% of the insulator's calculated gap), mostly too low. That missed our marks, but beat predicting no change between like cases. Against 36 measured valence offsets at insulators, HSE06 was 0.73 eV off on average (36% of their size), mostly too low. That missed our marks, but beat predicting no change between like cases. HSE06's isotropic hyperfine couplings were a median of 22% from 9 measured ones. That missed our marks, but beat predicting no change between like cases. A 4×4 k-mesh moved r²SCAN's formation energies of seven defects by up to 0.03 eV (about 1%) in a stack on Si that is 12 Å wide, and a Si vacancy's by 0.18 eV (about 5%) in one of 11 Å. The search for forms had one round unless the method says two, and it can miss a lower one, above all in a glass. After one round, a harder search put some charge over 0.1 eV lower in r²SCAN in 18 of 70 random defects, by 0.55 eV on average (19% of those formation energies) and up to 1.3. After two, a third round did so in 8 of 50 others, by 0.47 eV on average (23% of those formation energies) and up to 1.0. A state with fewer than two unpaired electrons had our DFT code's light search for lower electronic states, and its standard one lowered none of 180 such states. In 139 defects, VASP's r²SCAN levels on the same structures differed by 0.02 eV on average (0.8% of the first layer's HSE06 gap).", "notes": ["In HSE06 these atoms have left their sites in the clean stack, by up to 1.7 Å: in charge −1 and −2, Hf10 and O71. The energies and levels of such a charge include that rearrangement.", "In HSE06's charge +2, +1, −1 and −2 the stack has rebonded well beyond the defect, and an atom over 5 Å away has moved by over 1 Å. Its energy and levels include that rearrangement.", "In HSE06's charge +2 two separate pairs of anions have bonded to each other (O69–O222 and O114–O226). A neutral interstitial makes one such peroxide, and the second takes the two holes. A level that makes it may be the stack's own, and the search reaches it beside only some defects.", "In HSE06's charge +2, +1 and 0 the added atom has displaced one of the stack's own, which leaves O222 as the interstitial. ", "In HSE06's charge +2, +1, −1 and −2 the atoms that have moved or rebonded reach nearly or right across the cell, so that form may need its own periodic images. ", "A level within about 1 eV of an edge of amorphous Hf₀.₅Zr₀.₅O₂ may be that of a carrier which the glass traps by itself, beside the defect.", "In charge −1 it lies 0.3 Å into the amorphous SiO₂ from interface 1, amorphous Hf₀.₅Zr₀.₅O₂ under amorphous SiO₂.", "In charge −2 it lies 0.6 Å into the amorphous SiO₂ from interface 1, amorphous Hf₀.₅Zr₀.₅O₂ under amorphous SiO₂."], "conventions": "Edges, levels and orbitals count from each functional's own valence edge of amorphous Hf₀.₅Zr₀.₅O₂, where that layer comes nearest to the defect. A formation energy has the Fermi level there, and exchanges atoms with O₂ molecules. Atoms keep their numbers in the clean stack. The near atoms' places count from the defect's centre, with z across the layers. Each is at its periodic image nearest that, so a bond may cross the cell's edge. An IAO charge is an atom's charge in our DFT code's intrinsic atomic orbitals. A distortion includes any shift of whole layers against each other, which so small a cell can exaggerate.", "band_edges_eV": {"HSE06": {"amorphous Hf₀.₅Zr₀.₅O₂": {"valence": 0.0, "conduction": 5.31}, "amorphous SiO₂": {"valence": -0.76, "conduction": 6.71}}, "HISS": {"amorphous Hf₀.₅Zr₀.₅O₂": {"valence": 0.0, "conduction": 6.11}, "amorphous SiO₂": {"valence": -0.87, "conduction": 7.67}}, "TASK": {"amorphous Hf₀.₅Zr₀.₅O₂": {"valence": 0.0, "conduction": 5.0}, "amorphous SiO₂": {"valence": -0.76, "conduction": 7.73}}, "r²SCAN": {"amorphous Hf₀.₅Zr₀.₅O₂": {"valence": 0.0, "conduction": 4.22}, "amorphous SiO₂": {"valence": -0.66, "conduction": 5.71}}}, "lowest held charges as the Fermi level rises through the gap of amorphous Hf₀.₅Zr₀.₅O₂": {"HSE06": ["+2", "0", "−2"], "HISS": ["+2", "0", "−2"], "TASK": ["0", "−2"], "r²SCAN": ["0", "−2"]}, "charge_transition_levels": [{"charges": "+2/+1", "eV": {"HSE06": 0.76, "HISS": 1.09, "TASK": -0.1}, "against amorphous Hf₀.₅Zr₀.₅O₂": {"in the gap": ["HSE06", "HISS"], "under the valence edge": ["TASK"]}, "in_HSE06": {"both_charges_can_be_the_lowest": false, "mass_weighted_distortion_angstrom_root_u": 6.5, "note": "The two charges differ in their bonds, so the distortion and any relaxation energy include that rebonding, which may have a barrier.", "from the edges of amorphous Hf₀.₅Zr₀.₅O₂, eV": {"over_valence": 0.76, "under_conduction": 4.55}, "from the edges of amorphous SiO₂, eV": {"over_valence": 1.52, "under_conduction": 5.96}, "at the fixed atoms of charge +2": {"vertical_level_eV": 5.04, "relaxation_energy_eV": 4.29}}}, {"charges": "+2/0", "eV": {"HSE06": 0.4, "HISS": 0.78, "TASK": -0.43}, "against amorphous Hf₀.₅Zr₀.₅O₂": {"in the gap": ["HSE06", "HISS"], "under the valence edge": ["TASK"]}, "in_HSE06": {"both_charges_can_be_the_lowest": true, "mass_weighted_distortion_angstrom_root_u": 18.7, "note": "The two charges differ in their bonds, so the distortion and any relaxation energy include that rebonding, which may have a barrier.", "from the edges of amorphous Hf₀.₅Zr₀.₅O₂, eV": {"over_valence": 0.4, "under_conduction": 4.91}, "from the edges of amorphous SiO₂, eV": {"over_valence": 1.16, "under_conduction": 6.32}}}, {"charges": "+1/0", "eV": {"HSE06": 0.04, "HISS": 0.47, "TASK": -0.76}, "against amorphous Hf₀.₅Zr₀.₅O₂": {"in the gap": ["HSE06", "HISS"], "under the valence edge": ["TASK"]}, "in_HSE06": {"both_charges_can_be_the_lowest": false, "mass_weighted_distortion_angstrom_root_u": 15.4, "note": "The two charges differ in their bonds, so the distortion and any relaxation energy include that rebonding, which may have a barrier.", "note_on_the_distortion": "Its largest move is O76's, about 7 Å from the defect, and may be a rearrangement of the stack's own. The atoms within 5 Å of the defect give 10.3 Å√u.", "from the edges of amorphous Hf₀.₅Zr₀.₅O₂, eV": {"over_valence": 0.04, "under_conduction": 5.27}, "from the edges of amorphous SiO₂, eV": {"over_valence": 0.8, "under_conduction": 6.68}, "at the fixed atoms of charge +1": {"vertical_level_eV": 1.95, "relaxation_energy_eV": 1.91}}}, {"charges": "0/−1", "eV": {"HSE06": 2.02, "HISS": 2.7, "TASK": 0.73, "r²SCAN": 0.97}, "against amorphous Hf₀.₅Zr₀.₅O₂": {"in the gap": ["HSE06", "HISS", "TASK", "r²SCAN"]}, "in_HSE06": {"both_charges_can_be_the_lowest": false, "mass_weighted_distortion_angstrom_root_u": 30.9, "note": "The two charges differ in their bonds, so the distortion and any relaxation energy include that rebonding, which may have a barrier.", "from the edges of amorphous Hf₀.₅Zr₀.₅O₂, eV": {"over_valence": 2.02, "under_conduction": 3.29}, "from the edges of amorphous SiO₂, eV": {"over_valence": 2.78, "under_conduction": 4.69}}}, {"charges": "0/−2", "eV": {"HSE06": 1.49, "HISS": 2.01, "TASK": 0.66, "r²SCAN": 0.65}, "against amorphous Hf₀.₅Zr₀.₅O₂": {"in the gap": ["HSE06", "HISS", "TASK", "r²SCAN"]}, "in_HSE06": {"both_charges_can_be_the_lowest": true, "mass_weighted_distortion_angstrom_root_u": 33.3, "note": "The two charges differ in their bonds, so the distortion and any relaxation energy include that rebonding, which may have a barrier.", "from the edges of amorphous Hf₀.₅Zr₀.₅O₂, eV": {"over_valence": 1.49, "under_conduction": 3.82}, "from the edges of amorphous SiO₂, eV": {"over_valence": 2.25, "under_conduction": 5.23}}}, {"charges": "−1/−2", "eV": {"HSE06": 0.95, "HISS": 1.32, "TASK": 0.6, "r²SCAN": 0.33}, "against amorphous Hf₀.₅Zr₀.₅O₂": {"in the gap": ["HSE06", "HISS", "TASK", "r²SCAN"]}, "in_HSE06": {"both_charges_can_be_the_lowest": false, "mass_weighted_distortion_angstrom_root_u": 16.5, "note": "The two charges differ in their bonds, so the distortion and any relaxation energy include that rebonding, which may have a barrier.", "from the edges of amorphous Hf₀.₅Zr₀.₅O₂, eV": {"over_valence": 0.95, "under_conduction": 4.36}, "from the edges of amorphous SiO₂, eV": {"over_valence": 1.71, "under_conduction": 5.76}, "at the fixed atoms of charge −1": {"vertical_level_eV": 2.92, "relaxation_energy_eV": 1.97}}}], "U = E(q+1) + E(q−1) − 2E(q), in eV, by q": {"+1": {"HSE06": -0.72, "HISS": -0.62, "TASK": -0.67}, "0": {"HSE06": 1.99, "HISS": 2.23, "TASK": 1.49}, "−1": {"HSE06": -1.07, "HISS": -1.38, "TASK": -0.12, "r²SCAN": -0.64}}, "charge_states": [{"charge": "+2", "formation_energy_eV": {"HSE06": 0.29, "HISS": -0.54}, "in_HSE06": {"net_spin_moment_mu_B": 0, "atoms": [{"atom": "O226", "bonds_angstrom": {"O114": 1.466, "Hf40": 2.279, "Hf24": 2.287, "Hf20": 2.632}, "bond_angles_degrees": [72.3, 81.1, 108.2, 111.2, 129.6, 148.0], "iao_charge": -0.45}, {"atom": "Zr1", "bonds_angstrom": {"O210": 1.919, "O224": 1.981, "O47": 2.059, "O215": 2.21, "O43": 2.215}, "iao_charge": 1.67, "iao_charge_in_the_clean_stack": 1.63}, {"atom": "O79", "bonds_angstrom": {"Zr3": 2.042, "Zr35": 2.056, "Hf6": 2.222}, "bond_angles_degrees": [100.3, 101.0, 116.6], "iao_charge": -0.77, "iao_charge_in_the_clean_stack": -0.76}, {"atom": "Zr17", "bonds_angstrom": {"O194": 1.924, "O219": 2.03, "O56": 2.054, "O220": 2.069, "O211": 2.108}, "iao_charge": 1.6, "iao_charge_in_the_clean_stack": 1.6}, {"atom": "O78", "bonds_angstrom": {"Zr3": 1.928, "Zr25": 1.981}, "bond_angles_degrees": [125.0], "iao_charge": -0.74, "iao_charge_in_the_clean_stack": -0.79}, {"atom": "Hf20", "bonds_angstrom": {"O106": 1.973, "O195": 2.035, "O109": 2.119, "O91": 2.126, "O222": 2.162, "O80": 2.325, "O226": 2.632}, "iao_charge": 1.53, "iao_charge_in_the_clean_stack": 1.57}, {"atom": "O50", "bonds_angstrom": {"Hf40": 2.012, "Hf34": 2.085, "Hf14": 2.21}, "bond_angles_degrees": [90.5, 109.5, 151.9], "iao_charge": -0.78, "iao_charge_in_the_clean_stack": -0.78}, {"atom": "O69", "bonds_angstrom": {"O222": 1.428, "Hf8": 2.117, "Zr11": 2.261}, "bond_angles_degrees": [108.2, 115.1, 134.0], "iao_charge": -0.42, "iao_charge_in_the_clean_stack": -0.83}], "new_bonds_angstrom": {"Hf6–O79": 2.22, "Hf8–O71": 2.53, "Zr9–O100": 2.76, "Hf14–O50": 2.21, "Zr19–O76": 2.43, "Hf20–O80": 2.33, "Hf20–O226": 2.63, "Hf24–O226": 2.29, "Hf34–O222": 2.15, "Hf40–O209": 2.13, "Hf40–O226": 2.28, "O69–O222": 1.43, "O114–O226": 1.47}, "broken_bonds_angstrom": {"Zr1–O79": 3.0, "Zr17–O78": 3.27, "Hf20–O50": 3.62, "Hf20–O69": 2.86, "Hf24–O222": 5.09, "Zr25–O114": 2.97, "Zr33–O195": 2.91, "Hf34–O69": 2.88, "Zr35–O43": 3.25, "Hf40–O222": 4.4}, "largest_move_of_a_host_atom_angstrom": {"within 5 Å": 3.4, "beyond": 1.03}, "localised_orbitals": [{"eV": 4.63, "spin": "both", "filling": 0.0, "share_on_the_near_atoms": 0.67, "largest_shares": {"O226": 0.26, "O114": 0.23, "Zr25": 0.11, "Hf36": 0.04}}], "included_correction_for_periodic_images_eV": 0.25, "near_atoms_angstrom": {"O226": [-0.59, 0.09, 0.13], "O114": [-1.96, -0.07, -0.35], "Hf24": [0.25, -1.99, 0.61], "Hf20": [1.14, -0.12, -1.84], "O80": [-0.22, -1.97, -1.47], "O195": [2.01, -1.42, -0.54], "Hf40": [-1.79, 1.9, 0.82], "O162": [-1.63, -1.91, 1.52], "O50": [-0.86, 2.69, -0.78], "O91": [2.9, 0.8, -1.08], "O109": [-0.51, -0.01, -3.17], "O72": [1.54, -2.01, 2.07], "O222": [1.0, 1.91, -2.57], "O46": [-0.57, 2.4, 2.29], "Zr3": [-1.88, -1.48, -2.64], "O207": [-3.09, 0.67, 2.13], "O49": [0.98, 0.91, 3.74], "O106": [2.04, -0.92, -3.41], "Hf34": [0.66, 3.82, -1.65], "O69": [2.19, 2.08, -3.35], "O78": [-3.69, -0.83, -2.56], "O79": [-2.17, -3.48, -2.34], "Zr25": [-4.23, 0.98, -1.96], "Hf6": [-0.08, -4.21, -2.29], "Hf14": [-2.35, 3.66, -2.09], "O210": [-3.97, -2.78, 0.0], "Hf8": [3.8, 2.43, -2.03], "O215": [4.43, -2.63, -1.33], "O220": [4.89, 0.61, -2.65], "O219": [4.48, -1.86, -3.87], "O43": [-3.64, 5.13, -1.06], "Zr1": [-4.87, -4.03, -1.15], "Zr11": [2.59, 2.61, -5.51], "Zr35": [-2.9, -4.55, -3.94], "Zr17": [4.9, -0.02, -4.62], "O194": [3.55, 0.7, -5.77], "O224": [-4.79, -4.04, -3.13], "O56": [-4.82, 1.55, -4.98], "O47": [4.94, -5.5, -0.34], "O211": [-4.94, -1.29, -5.85]}}}, {"charge": "+1", "formation_energy_eV": {"HSE06": 1.05, "HISS": 0.55}, "in_HSE06": {"net_spin_moment_mu_B": 1, "atoms": [{"atom": "O226", "bonds_angstrom": {"Hf24": 2.25, "Hf40": 2.311, "Hf20": 2.318}, "bond_angles_degrees": [87.5, 130.6, 136.2], "iao_charge": -0.49}, {"atom": "Zr1", "bonds_angstrom": {"O210": 1.916, "O224": 1.979, "O47": 2.055, "O215": 2.189, "O43": 2.199}, "iao_charge": 1.66, "iao_charge_in_the_clean_stack": 1.63}, {"atom": "O79", "bonds_angstrom": {"Zr3": 2.051, "Zr35": 2.055, "Hf6": 2.229}, "bond_angles_degrees": [99.5, 104.0, 116.9], "iao_charge": -0.77, "iao_charge_in_the_clean_stack": -0.76}, {"atom": "Zr17", "bonds_angstrom": {"O194": 1.942, "O219": 2.028, "O220": 2.054, "O56": 2.06, "O211": 2.112}, "iao_charge": 1.6, "iao_charge_in_the_clean_stack": 1.6}, {"atom": "O78", "bonds_angstrom": {"Zr3": 1.959, "Zr25": 2.007}, "bond_angles_degrees": [110.1], "iao_charge": -0.76, "iao_charge_in_the_clean_stack": -0.79}, {"atom": "Hf20", "bonds_angstrom": {"O106": 2.011, "O195": 2.054, "O91": 2.115, "O109": 2.136, "O222": 2.172, "O80": 2.311, "O226": 2.318}, "iao_charge": 1.53, "iao_charge_in_the_clean_stack": 1.57}, {"atom": "O50", "bonds_angstrom": {"Hf40": 2.01, "Hf34": 2.066, "Hf14": 2.228}, "bond_angles_degrees": [91.0, 109.0, 152.7], "iao_charge": -0.78, "iao_charge_in_the_clean_stack": -0.78}, {"atom": "O69", "bonds_angstrom": {"O222": 1.422, "Hf8": 2.134, "Zr11": 2.219}, "bond_angles_degrees": [110.7, 115.9, 131.2], "iao_charge": -0.42, "iao_charge_in_the_clean_stack": -0.83}], "new_bonds_angstrom": {"Hf6–O79": 2.23, "Hf8–O71": 2.5, "Zr9–O100": 2.79, "Hf14–O50": 2.23, "Zr19–O76": 2.41, "Hf20–O80": 2.31, "Hf20–O226": 2.32, "Hf24–O226": 2.25, "Hf30–O222": 2.82, "Hf34–O222": 2.17, "Hf40–O209": 2.24, "Hf40–O226": 2.31, "O69–O222": 1.42}, "broken_bonds_angstrom": {"Zr1–O79": 2.98, "Zr17–O78": 2.91, "Hf20–O50": 3.48, "Hf20–O69": 2.92, "Hf24–O222": 5.11, "Hf34–O69": 2.87, "Zr35–O43": 3.27, "Hf40–O222": 4.34}, "largest_move_of_a_host_atom_angstrom": {"within 5 Å": 3.44, "beyond": 1.04}, "hirshfeld_spins": {"O226": 0.78, "O114": 0.13}, "hyperfine_couplings_MHz": [{"atom": "O226", "isotope": "O-17", "isotropic": -51.6, "principal_values": [-303.4, 74.0, 74.8]}, {"atom": "O114", "isotope": "O-17", "isotropic": -38.5, "principal_values": [-83.9, -15.9, -15.6]}, {"atom": "O80", "isotope": "O-17", "isotropic": -1.2, "principal_values": [-9.7, 3.1, 3.2]}, {"atom": "O46", "isotope": "O-17", "isotropic": -2.7, "principal_values": [-6.6, -0.9, -0.7]}], "localised_orbitals": [{"eV": 1.51, "spin": "down", "filling": 0.0, "share_on_the_near_atoms": 0.95, "largest_shares": {"O226": 0.72, "O114": 0.12}}], "included_correction_for_periodic_images_eV": 0.1, "near_atoms_angstrom": {"O226": [-0.13, 0.19, 0.16], "Hf24": [0.26, -1.98, 0.61], "Hf20": [1.09, -0.11, -1.79], "O80": [-0.25, -1.95, -1.42], "O114": [-2.44, -0.07, -0.58], "Hf40": [-1.76, 1.74, 0.69], "O195": [2.04, -1.52, -0.64], "O162": [-1.61, -1.83, 1.46], "O50": [-0.83, 2.64, -0.85], "O91": [2.85, 0.8, -1.05], "O109": [-0.57, -0.03, -3.13], "O46": [-0.59, 2.3, 2.21], "O72": [1.55, -2.04, 2.06], "O222": [1.01, 1.89, -2.65], "Zr3": [-1.99, -1.42, -2.52], "O207": [-3.11, 0.64, 2.1], "O49": [0.99, 0.88, 3.69], "O106": [1.97, -0.92, -3.41], "Hf34": [0.67, 3.8, -1.66], "O69": [2.23, 2.08, -3.35], "Zr25": [-4.16, 0.91, -1.88], "O79": [-2.19, -3.45, -2.3], "Hf6": [-0.1, -4.21, -2.25], "O78": [-3.82, -0.82, -2.84], "Hf14": [-2.36, 3.67, -2.1], "O210": [-3.98, -2.78, -0.04], "Hf8": [3.84, 2.4, -2.0], "O215": [4.43, -2.67, -1.34], "O220": [4.9, 0.61, -2.6], "O219": [4.44, -1.84, -3.86], "O43": [-3.63, 5.15, -1.06], "Zr1": [-4.88, -4.05, -1.16], "Zr11": [2.62, 2.6, -5.47], "Zr35": [-2.89, -4.49, -3.93], "Zr17": [4.97, -0.01, -4.55], "O194": [3.62, 0.72, -5.74], "O224": [-4.8, -4.05, -3.14], "O56": [-4.8, 1.58, -4.99], "O47": [4.94, 5.47, -0.35], "O211": [-4.94, -1.29, -5.84]}}}, {"charge": "0", "formation_energy_eV": {"HSE06": 1.08, "HISS": 1.03, "r²SCAN": 0.98}, "in_HSE06": {"net_spin_moment_mu_B": 0, "atoms": [{"atom": "O226", "bonds_angstrom": {"Hf40": 2.078, "Hf24": 2.086, "Hf20": 2.086}, "bond_angles_degrees": [97.5, 126.6, 129.4], "iao_charge": -0.78}, {"atom": "Hf20", "bonds_angstrom": {"O195": 2.052, "O106": 2.078, "O226": 2.086, "O91": 2.089, "O109": 2.129, "O222": 2.177, "O80": 2.741}, "iao_charge": 1.54, "iao_charge_in_the_clean_stack": 1.57}, {"atom": "O50", "bonds_angstrom": {"Hf40": 2.01, "Hf34": 2.028, "Hf14": 2.3}, "bond_angles_degrees": [92.5, 109.8, 146.8], "iao_charge": -0.77, "iao_charge_in_the_clean_stack": -0.78}, {"atom": "O69", "bonds_angstrom": {"O222": 1.414, "Hf8": 2.118, "Zr11": 2.163}, "bond_angles_degrees": [109.8, 114.4, 130.4], "iao_charge": -0.42, "iao_charge_in_the_clean_stack": -0.83}, {"atom": "Hf24", "bonds_angstrom": {"O72": 1.952, "O162": 2.05, "O191": 2.07, "O226": 2.086, "O80": 2.105, "O195": 2.316}, "iao_charge": 1.62, "iao_charge_in_the_clean_stack": 1.61}, {"atom": "O222", "bonds_angstrom": {"O69": 1.414, "Hf20": 2.177, "Hf34": 2.208, "Hf30": 2.766}, "bond_angles_degrees": [98.5, 105.3, 109.3, 111.4, 112.8, 119.1], "iao_charge": -0.41, "iao_charge_in_the_clean_stack": -0.75}, {"atom": "Hf34", "bonds_angstrom": {"O119": 1.986, "O50": 2.028, "O98": 2.061, "O193": 2.083, "O180": 2.128, "O222": 2.208, "O86": 2.8}, "iao_charge": 1.51, "iao_charge_in_the_clean_stack": 1.5}, {"atom": "Hf40", "bonds_angstrom": {"O46": 1.991, "O50": 2.01, "O226": 2.078, "O198": 2.154, "O114": 2.249, "O207": 2.277}, "iao_charge": 1.66, "iao_charge_in_the_clean_stack": 1.68}], "new_bonds_angstrom": {"Hf14–O50": 2.3, "Hf20–O80": 2.74, "Hf20–O226": 2.09, "Hf24–O226": 2.09, "Hf30–O222": 2.77, "Hf34–O222": 2.21, "Hf40–O226": 2.08, "O69–O222": 1.41}, "broken_bonds_angstrom": {"Hf20–O50": 3.13, "Hf20–O69": 2.89, "Hf24–O222": 5.16, "Hf34–O69": 2.99, "Hf40–O222": 4.17}, "largest_move_of_a_host_atom_angstrom": {"within 5 Å": 3.55, "beyond": 0.24}, "included_correction_for_periodic_images_eV": 0.0, "near_atoms_angstrom": {"O226": [0.0, 0.0, 0.0], "Hf40": [-1.5, 1.35, 0.49], "Hf24": [0.18, -2.02, 0.49], "Hf20": [1.09, -0.05, -1.78], "O50": [-0.67, 2.41, -0.99], "O114": [-2.6, -0.22, -0.69], "O195": [2.02, -1.63, -0.85], "O80": [-0.45, -2.3, -1.5], "O162": [-1.65, -1.82, 1.4], "O46": [-0.59, 2.18, 2.06], "O109": [-0.59, -0.12, -3.09], "O91": [2.86, 0.8, -1.07], "O72": [1.46, -2.1, 1.95], "O222": [1.04, 1.89, -2.77], "Zr3": [-2.12, -1.5, -2.52], "O207": [-3.05, 0.62, 2.0], "O49": [1.03, 0.9, 3.63], "O198": [-3.12, 2.42, -0.45], "O106": [1.95, -0.96, -3.43], "O191": [-0.1, -4.06, 0.32], "Hf34": [0.79, 3.71, -1.54], "O69": [2.26, 1.97, -3.48], "Hf14": [-2.29, 3.61, -2.1], "Hf30": [-1.14, 1.46, -4.41], "O180": [1.06, 4.65, 0.34], "O193": [2.84, 3.75, -1.19], "Hf8": [3.86, 2.32, -2.14], "O86": [-0.99, 3.39, -3.68], "O98": [-0.85, 4.95, -1.42], "O119": [1.1, 4.91, -3.09], "Zr11": [2.65, 2.59, -5.52]}}, "change of HSE06's formation energy in a cell of twice the area, eV": 0.0, "higher_forms_without_the_electronic_search": {"HSE06": [{"eV_higher": 0.23, "net_spin_moment_mu_B": 0, "new_bonds_angstrom": {"Hf14–O222": 2.4, "Hf20–O226": 2.13, "Hf24–O226": 2.02, "Hf34–O222": 2.05, "Hf40–O226": 2.03, "O50–O91": 1.44}, "broken_bonds_angstrom": {"Zr9–O204": 2.83, "Hf24–O222": 4.57, "Hf40–O50": 3.43}}], "r²SCAN": [{"eV_higher": 0.14, "net_spin_moment_mu_B": 0, "new_bonds_angstrom": {"Hf14–O222": 2.38, "Hf20–O226": 2.14, "Hf24–O226": 2.02, "Hf34–O222": 2.05, "Hf40–O226": 2.03, "O50–O91": 1.47}, "broken_bonds_angstrom": {"Zr9–O204": 2.86, "Hf24–O222": 4.58, "Hf40–O50": 3.4}}, {"eV_higher": 0.22, "net_spin_moment_mu_B": 0, "new_bonds_angstrom": {"Hf14–O222": 2.6, "Hf20–O226": 2.15, "Hf24–O226": 2.03, "Hf34–O222": 2.16, "Hf40–O226": 2.09, "O50–O222": 1.49}, "broken_bonds_angstrom": {"Hf20–O50": 3.08, "Hf24–O222": 4.46}}, {"eV_higher": 0.39, "net_spin_moment_mu_B": 0, "new_bonds_angstrom": {"Hf20–O226": 2.17, "Hf24–O226": 2.02, "Hf34–O222": 2.1, "Hf40–O226": 2.07, "O50–O222": 1.49}, "broken_bonds_angstrom": {"Hf24–O222": 4.21, "Hf40–O222": 2.88}}, {"eV_higher": 0.53, "net_spin_moment_mu_B": 0, "new_bonds_angstrom": {"Hf24–O226": 2.23, "Hf40–O226": 2.16, "O222–O226": 1.49}}]}}, {"charge": "−1", "formation_energy_eV": {"HSE06": 3.11, "HISS": 3.73, "r²SCAN": 1.95}, "in_HSE06": {"net_spin_moment_mu_B": 1, "atoms": [{"atom": "O226", "bonds_angstrom": {"Si131": 1.581, "Hf10": 2.011}, "bond_angles_degrees": [150.1], "iao_charge": -0.86}, {"atom": "O69", "bonds_angstrom": {"Hf20": 2.214, "Hf34": 2.217, "Hf8": 2.322}, "bond_angles_degrees": [93.7, 109.2, 113.9], "iao_charge": -0.58, "iao_charge_in_the_clean_stack": -0.83}, {"atom": "O91", "bonds_angstrom": {"Hf20": 2.081, "Hf10": 2.174, "Hf8": 2.183}, "bond_angles_degrees": [100.4, 104.6, 120.3], "iao_charge": -0.66, "iao_charge_in_the_clean_stack": -0.77}, {"atom": "Zr1", "bonds_angstrom": {"O210": 1.919, "O224": 2.016, "O215": 2.06, "O47": 2.068, "O43": 2.1}, "iao_charge": 1.63, "iao_charge_in_the_clean_stack": 1.63}, {"atom": "O79", "bonds_angstrom": {"Zr3": 2.05, "Zr35": 2.09, "Hf6": 2.196}, "bond_angles_degrees": [99.3, 105.7, 117.0], "iao_charge": -0.78, "iao_charge_in_the_clean_stack": -0.76}, {"atom": "Zr9", "bonds_angstrom": {"O184": 2.048, "O100": 2.049, "O56": 2.093, "O160": 2.097, "O163": 2.225, "O113": 2.272}, "iao_charge": 1.62, "iao_charge_in_the_clean_stack": 1.63}, {"atom": "O204", "bonds_angstrom": {"Hf12": 2.05, "Zr13": 2.062, "Zr11": 2.167}, "bond_angles_degrees": [91.6, 128.4, 138.7], "iao_charge": -0.79, "iao_charge_in_the_clean_stack": -0.8}, {"atom": "Hf10", "bonds_angstrom": {"O179": 1.987, "O226": 2.011, "O177": 2.018, "O195": 2.16, "O91": 2.174, "O71": 2.281}, "iao_charge": 1.61, "iao_charge_in_the_clean_stack": 1.59}], "new_bonds_angstrom": {"Hf6–O79": 2.2, "Hf8–O71": 2.13, "Zr9–O100": 2.05, "Hf10–O71": 2.28, "Hf10–O226": 2.01, "Hf14–O50": 2.25, "Zr19–O76": 2.29, "Hf20–O80": 2.42, "Zr23–O215": 2.08, "Zr25–O71": 2.53, "Hf40–O209": 2.39, "Si131–O226": 1.58}, "broken_bonds_angstrom": {"Zr1–O79": 3.04, "Zr9–O204": 3.28, "Hf10–O215": 4.3, "Hf10–O220": 3.05, "Zr11–O69": 3.3, "Zr17–O78": 3.02, "Hf20–O50": 3.19, "Zr23–O83": 2.89, "Hf24–O195": 3.1, "Zr35–O43": 3.37, "O71–Si131": 3.14}, "largest_move_of_a_host_atom_angstrom": {"within 5 Å": 1.63, "beyond": 1.11}, "hirshfeld_spins": {"O69": 0.59, "O91": 0.32}, "hyperfine_couplings_MHz": [{"atom": "O69", "isotope": "O-17", "isotropic": -50.9, "principal_values": [-257.7, 52.2, 52.9]}, {"atom": "O91", "isotope": "O-17", "isotropic": -79.4, "principal_values": [-196.2, -21.5, -20.6]}, {"atom": "Hf10", "isotope": "Hf-177", "isotropic": 24.6, "principal_values": [19.6, 19.6, 34.5]}, {"atom": "O86", "isotope": "O-17", "isotropic": -3.8, "principal_values": [-9.0, -1.2, -1.1]}], "localised_orbitals": [{"eV": 2.84, "spin": "down", "filling": 0.0, "share_on_the_near_atoms": 0.36, "largest_shares": {"O69": 0.54, "O91": 0.29}}], "included_correction_for_periodic_images_eV": -0.05, "near_atoms_angstrom": {"O222": [0.0, 0.19, 0.06], "Hf24": [0.06, -1.83, 0.57], "Hf20": [1.12, 0.17, -1.79], "Hf40": [-1.62, 1.55, 0.5], "O80": [-0.11, -1.88, -1.48], "O114": [-2.59, -0.17, -0.67], "O50": [-0.72, 2.62, -0.92], "O162": [-1.75, -1.79, 1.42], "O195": [2.61, -1.05, -1.03], "O91": [2.48, 1.5, -0.95], "O72": [1.54, -1.94, 1.82], "O46": [-0.64, 2.19, 2.14], "O109": [-0.59, 0.2, -3.07], "Zr3": [-1.95, -1.33, -2.48], "O69": [1.63, 2.12, -2.71], "O207": [-3.23, 0.55, 1.99], "Hf10": [3.89, 0.25, 0.12], "O49": [1.03, 0.94, 3.68], "O226": [3.56, 1.63, 1.54], "Hf34": [0.83, 3.87, -1.61], "O179": [4.02, -1.23, 1.45], "O79": [-2.11, -3.36, -2.31], "Hf6": [-0.05, -4.12, -2.22], "O210": [-4.01, -2.9, -0.09], "Hf8": [3.84, 2.64, -2.22], "O177": [-5.2, -0.24, -0.35], "O71": [5.03, 2.12, -0.52], "Si131": [4.03, 2.9, 2.35], "O215": [4.29, -3.72, -1.49], "O43": [-3.53, 5.0, -1.11], "O163": [3.94, 3.0, -4.23], "Zr1": [-4.77, -4.3, -1.16], "Zr35": [-2.78, -4.41, -3.99], "O100": [-5.21, 3.4, -2.46], "O160": [-3.22, 4.63, -3.86], "Zr11": [2.64, 2.7, -5.8], "O224": [-4.65, -4.06, -3.16], "O56": [-4.91, 1.61, -5.1], "O47": [5.16, 5.32, -0.07], "Zr9": [-4.94, 3.61, -4.48], "O113": [-3.95, 3.44, -6.52], "O204": [4.3, 2.95, -7.17], "Hf12": [3.86, 1.2, -8.13], "O184": [5.41, 5.25, -5.52], "Zr13": [5.47, 4.63, -7.47]}}, "higher_forms_without_the_electronic_search": {"r²SCAN": [{"eV_higher": 0.27, "net_spin_moment_mu_B": 1, "new_bonds_angstrom": {"Hf6–O79": 2.31, "Hf8–O71": 2.13, "Zr9–O100": 2.17, "Hf10–O72": 2.25, "Hf10–O226": 2.0, "Hf14–O50": 2.24, "Zr19–O76": 2.29, "Zr23–O215": 2.09, "Zr25–O71": 2.5, "Hf36–O179": 2.23, "Hf40–O209": 2.44, "Si131–O226": 1.59}, "broken_bonds_angstrom": {"Hf6–O191": 3.23, "Zr9–O204": 3.17, "Hf10–O215": 3.97, "Hf10–O220": 3.5, "Zr11–O69": 3.22, "Zr17–O78": 2.97, "Hf20–O50": 3.05, "Zr23–O83": 3.04, "Zr35–O43": 3.31, "Hf36–O162": 2.99, "O71–Si131": 3.12}}]}}, {"charge": "−2", "formation_energy_eV": {"HSE06": 4.06, "HISS": 5.04, "r²SCAN": 2.28}, "in_HSE06": {"net_spin_moment_mu_B": 0, "atoms": [{"atom": "O226", "bonds_angstrom": {"Si131": 1.579, "Hf10": 1.966}, "bond_angles_degrees": [139.5], "iao_charge": -0.87}, {"atom": "Zr9", "bonds_angstrom": {"O100": 2.059, "O160": 2.068, "O56": 2.07, "O184": 2.103, "O163": 2.154, "O113": 2.327}, "iao_charge": 1.62, "iao_charge_in_the_clean_stack": 1.63}, {"atom": "O204", "bonds_angstrom": {"Hf12": 2.047, "Zr13": 2.067, "Zr11": 2.151}, "bond_angles_degrees": [93.0, 130.4, 134.0], "iao_charge": -0.78, "iao_charge_in_the_clean_stack": -0.8}, {"atom": "Hf10", "bonds_angstrom": {"O91": 1.939, "O226": 1.966, "O179": 1.966, "O177": 2.01, "O71": 2.166}, "iao_charge": 1.59, "iao_charge_in_the_clean_stack": 1.59}, {"atom": "O195", "bonds_angstrom": {"Hf20": 2.066, "Zr33": 2.146, "Hf24": 2.159}, "bond_angles_degrees": [99.0, 108.4, 134.2], "iao_charge": -0.81, "iao_charge_in_the_clean_stack": -0.83}, {"atom": "O215", "bonds_angstrom": {"Zr23": 2.067, "Zr1": 2.117, "Zr33": 2.138}, "bond_angles_degrees": [104.5, 105.0, 148.0], "iao_charge": -0.79, "iao_charge_in_the_clean_stack": -0.83}, {"atom": "O220", "bonds_angstrom": {"Zr17": 1.984, "Zr25": 2.085, "Hf8": 2.105}, "bond_angles_degrees": [104.7, 112.9, 127.2], "iao_charge": -0.76, "iao_charge_in_the_clean_stack": -0.8}, {"atom": "Zr11", "bonds_angstrom": {"O181": 1.985, "O163": 2.029, "O84": 2.045, "O194": 2.141, "O204": 2.151, "O65": 2.324}, "iao_charge": 1.61, "iao_charge_in_the_clean_stack": 1.64}], "new_bonds_angstrom": {"Hf6–O79": 2.63, "Hf8–O71": 2.16, "Zr9–O100": 2.06, "Hf10–O71": 2.17, "Hf10–O226": 1.97, "Hf14–O50": 2.25, "Zr19–O76": 2.36, "Zr23–O215": 2.07, "Zr25–O71": 2.62, "Hf28–O89": 2.47, "Hf40–O209": 2.61, "Si131–O226": 1.58}, "broken_bonds_angstrom": {"Zr9–O204": 3.12, "Hf10–O195": 3.47, "Hf10–O215": 4.67, "Hf10–O220": 3.38, "Zr11–O69": 3.31, "Hf20–O50": 3.09, "Zr23–O83": 2.85, "Zr35–O43": 3.25, "O71–Si131": 3.2}, "largest_move_of_a_host_atom_angstrom": {"within 5 Å": 1.68, "beyond": 1.1}, "included_correction_for_periodic_images_eV": -0.14, "near_atoms_angstrom": {"O222": [0.02, 0.14, -0.11], "Hf24": [0.28, -1.9, 0.34], "Hf40": [-1.52, 1.48, 0.4], "Hf20": [1.22, 0.25, -1.85], "O195": [1.88, -1.54, -1.06], "O114": [-2.55, -0.17, -0.77], "O162": [-1.58, -1.72, 1.34], "O80": [-0.62, -2.31, -1.5], "O50": [-0.63, 2.56, -1.0], "O46": [-0.53, 2.17, 2.03], "O72": [1.48, -1.96, 1.9], "O91": [2.92, 0.89, -0.87], "O109": [-0.5, 0.0, -3.16], "Zr3": [-2.12, -1.47, -2.56], "O207": [-3.16, 0.6, 1.98], "O49": [1.1, 0.98, 3.64], "Hf10": [4.16, 0.5, 0.57], "O179": [3.92, -1.19, 1.55], "O226": [3.56, 1.93, 1.79], "Zr33": [2.77, -2.69, -2.63], "Zr25": [-4.25, 0.91, -1.91], "Hf8": [3.82, 2.46, -2.09], "O177": [-5.09, -0.14, -0.17], "O71": [5.09, 2.22, -0.36], "O220": [4.84, 0.73, -2.73], "Si131": [4.15, 3.18, 2.55], "O215": [4.28, -3.69, -1.49], "Zr23": [3.26, -5.03, -0.29], "O84": [0.61, 2.56, -5.58], "O163": [3.89, 2.99, -4.12], "Zr1": [-4.69, -4.27, -1.31], "O100": [-5.14, 3.15, -2.46], "Zr17": [4.85, -0.04, -4.56], "O160": [-3.27, 4.41, -3.93], "Zr11": [2.65, 2.64, -5.69], "O194": [3.56, 0.7, -5.87], "O56": [-4.93, 1.57, -5.06], "O181": [2.19, 4.57, -5.72], "Zr9": [-5.07, 3.55, -4.48], "O65": [1.95, 1.76, -7.73], "O113": [-4.03, 3.39, -6.56], "O204": [4.29, 2.92, -7.06], "Hf12": [3.87, 1.19, -8.08], "O184": [5.33, 5.25, -5.57], "Zr13": [5.4, 4.61, -7.49]}}, "higher_forms_without_the_electronic_search": {"HSE06": [{"eV_higher": 0.17, "net_spin_moment_mu_B": 0, "new_bonds_angstrom": {"Hf6–O79": 2.26, "Hf8–O71": 2.15, "Zr9–O100": 2.09, "Hf10–O71": 2.28, "Hf10–O226": 2.01, "Hf14–O50": 2.33, "Zr19–O76": 2.33, "Hf20–O80": 2.77, "Zr23–O215": 2.07, "Zr25–O71": 2.53, "Hf28–O89": 2.43, "Hf40–O209": 2.59, "Si131–O226": 1.58}, "broken_bonds_angstrom": {"Zr1–O79": 2.96, "Zr9–O204": 3.03, "Hf10–O215": 4.33, "Hf10–O220": 3.01, "Hf20–O50": 3.02, "Zr23–O83": 2.89, "Hf24–O195": 3.0, "Zr35–O43": 3.33, "O71–Si131": 3.12}}], "r²SCAN": [{"eV_higher": 0.1, "net_spin_moment_mu_B": 0, "new_bonds_angstrom": {"Hf6–O79": 2.27, "Hf8–O71": 2.16, "Zr9–O100": 2.1, "Hf10–O71": 2.27, "Hf10–O226": 2.01, "Hf14–O50": 2.33, "Zr19–O76": 2.33, "Hf20–O80": 2.75, "Zr23–O215": 2.08, "Zr25–O71": 2.55, "Hf40–O209": 2.57, "Si131–O226": 1.58}, "broken_bonds_angstrom": {"Zr1–O79": 2.9, "Zr9–O204": 3.04, "Hf10–O215": 4.35, "Hf10–O220": 2.99, "Zr17–O78": 2.84, "Hf20–O50": 3.0, "Zr23–O83": 2.85, "Hf24–O195": 2.99, "Zr35–O43": 3.36, "O71–Si131": 3.11}}, {"eV_higher": 0.32, "net_spin_moment_mu_B": 0, "new_bonds_angstrom": {"Zr3–O210": 2.34, "Hf6–O79": 2.38, "Hf8–O71": 2.25, "Zr9–O100": 2.27, "Hf10–O72": 2.23, "Hf10–O226": 1.93, "Hf14–O50": 2.2, "Zr19–O76": 2.2, "Zr23–O215": 2.1, "Hf28–O89": 2.33, "Hf36–O179": 2.21, "Hf40–O209": 2.39, "Si131–O226": 1.67}, "broken_bonds_angstrom": {"Hf6–O191": 3.29, "Zr9–O204": 3.05, "Hf10–O215": 3.93, "Hf10–O220": 3.42, "Zr11–O69": 3.0, "Zr17–O78": 2.89, "Hf20–O50": 3.05, "Zr35–O43": 3.25, "Hf36–O162": 2.97, "Zr39–O105": 3.01}}, {"eV_higher": 0.49, "net_spin_moment_mu_B": 0, "new_bonds_angstrom": {"Hf6–O79": 2.31, "Hf8–O71": 2.07, "Zr9–O100": 2.02, "Hf10–O72": 2.27, "Hf10–O226": 1.98, "Hf14–O50": 2.25, "Zr19–O76": 2.28, "Zr23–O215": 2.08, "Hf36–O179": 2.23, "Hf40–O209": 2.37, "Si131–O226": 1.6}, "broken_bonds_angstrom": {"Hf6–O191": 3.25, "Zr9–O204": 3.11, "Hf10–O215": 4.01, "Hf10–O220": 3.42, "Zr11–O69": 3.13, "Zr17–O78": 2.94, "Hf20–O50": 3.09, "Zr23–O83": 3.08, "Zr35–O43": 3.27, "Hf36–O162": 3.0, "O71–Si131": 2.81}}, {"eV_higher": 0.96, "net_spin_moment_mu_B": 0, "new_bonds_angstrom": {"Zr3–O210": 2.3, "Hf6–O79": 2.45, "Hf10–O72": 2.31, "Hf10–O226": 1.87, "Hf14–O50": 2.38, "Zr23–O215": 2.09, "Hf24–O77": 2.61, "Hf28–O89": 2.36, "Hf36–O179": 2.13, "Si122–O226": 1.78}, "broken_bonds_angstrom": {"Zr3–O109": 2.95, "Hf10–O215": 4.25, "Hf10–O220": 3.55, "Hf36–O162": 3.36, "Zr39–O105": 3.03}}, {"eV_higher": 1.0, "net_spin_moment_mu_B": 0, "new_bonds_angstrom": {"Zr3–O210": 2.36, "Hf6–O79": 2.42, "Hf10–O72": 2.3, "Hf10–O226": 1.87, "Zr23–O215": 2.09, "Hf24–O77": 2.54, "Hf36–O179": 2.13, "Si122–O226": 1.78}, "broken_bonds_angstrom": {"Hf10–O215": 4.23, "Hf10–O220": 3.52, "Zr35–O43": 3.14, "Hf36–O162": 3.39}}]}}], "charges_tried_and_not_held": {"r²SCAN": {"+1": "a hole lay in the stack's own filled states, wholly or in part"}}, "agreement_of_the_functionals": {"formation_energies_of_one_sign": "4 of 5"}, "run_times": ["r²SCAN relaxation in our DFT code, 23 runs (225 to 226 atoms): 88 to 1,194 s each on 16 vCPUs (AMD EPYC, Intel Xeon, Intel Xeon 6975P-C).", "search of the defect's forms with the learned potential PET-MAD, 2 runs (226 atoms): 397 to 439 s each on 16 vCPUs (AMD EPYC).", "r²SCAN single point with a search for lower states in our DFT code, 7 runs (225 to 226 atoms): 170 to 577 s each on 16 vCPUs (AMD EPYC, Intel Xeon).", "r²SCAN rough single points on the proposed forms in our DFT code, 8 runs (226 atoms): 70 to 268 s each on 16 vCPUs (AMD EPYC, Intel Xeon).", "relaxations with a learned potential, and not DFT, 6 runs (226 atoms): 9 to 21 s each on one shared H100.", "HSE06 relaxation in our DFT code, 9 runs (225 to 226 atoms): 561 to 3,434 s each on 16 vCPUs (AMD EPYC, AMD EPYC 9755, Intel Xeon, Intel Xeon 6975P-C).", "HSE06 single point with a search for lower states in our DFT code (225 atoms): 45 s on one H200.", "HSE06 single point with a search for lower states in our DFT code, 8 runs (226 atoms): 41 to 73 s each on one H100.", "HISS single point with a search for lower states in our DFT code, 5 runs (226 atoms): 57 to 62 s each on one H100.", "HISS single point with a search for lower states in our DFT code (225 atoms): 69 s on one H200.", "TASK single point with a search for lower states in our DFT code, 5 runs (226 atoms): 14 to 15 s each on one H100.", "TASK single point with a search for lower states in our DFT code (225 atoms): 179 s on 16 vCPUs (AMD EPYC).", "r²SCAN relaxation in our DFT code (225 atoms): 18 s on one H100.", "HSE06 relaxation in our DFT code (450 atoms): 49 s on one H200.", "HSE06 relaxation in our DFT code, 5 runs (451 atoms): 58 to 227 s each on one H100."]}